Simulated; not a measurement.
{"title": "On BaF₂(111), one Ba atom takes 2 CO", "sort": "ligand addition", "process": "A model of a step in thermal atomic layer etching. Materials and reagents are varied systematically, so this pair needn't be a known or workable etch.", "surface": "BaF₂(111). The reacting atom is one of the top Ba atoms, chosen for its low coordination. It starts with 7 F as neighbours, of which no F is terminal.", "notation": "Each energy is that of its equation's right side less the left, so it's negative where energy is released. What isn't in square brackets is a gas.", "series": [{"series": "On fluorides and fluorinated surfaces, a metal atom takes 2 CO", "what_changes": "the surface", "here": "BaF₂(111)"}, {"series": "On the (111) face of a fluorite difluoride, a metal atom takes 2 CO", "what_changes": "the compound", "here": "BaF₂"}, {"series": "On BaF₂(111), one Ba atom takes 2 of a neutral base", "what_changes": "the ligand", "here": "CO"}, {"series": "On BaF₂(111), one Ba atom takes one CO after another", "what_changes": "their number", "here": 2}], "method": {"slab": "The slab was cut from the crystal, at r²SCAN+rVV10's lattice, as a stoichiometric and nonpolar one whose ending the learned potential PET-MAD chose. Both its sides were relaxed in r²SCAN+rVV10 before its lowest atoms were held. For this record DFT relaxed all but the 18 held atoms of the slab's 81 (Ba₂₇F₅₄), in a periodic cell of 13.07 by 13.07 Å at 60° (1.48 nm²) that is 27.5 Å high.", "dft": "Plane-wave PAW DFT in our DFT code, with a cutoff of 570 eV (around which the plane waves fade out), the Γ point alone, Gaussian smearing of 0.02 eV and a dipole correction. Each gas is one molecule in a box, at the same cutoff. Structures were converged on r²SCAN+rVV10's own forces, to 0.03 eV/Å unless a doubt says otherwise, by our optimiser, in which a learned potential only chooses the next point. Each energy is then a single point with a search for lower electronic states, magnetic ones included. The values in HSE06-D3(BJ), rev-vdW-DF2, RPBE and ωB97M-V are such single points on r²SCAN+rVV10's structures, and not those methods' own minima or saddles. RPBE has no dispersion term, so can put a state that dispersion binds, as it does a large adsorbed molecule, far too high.", "search": "Each changed surface was searched with the potential PET-MAD-S 1.6, learned from r²SCAN without spin, with D3(BJ) added, in 144 to 480 relaxations from random starts, short hot dynamics, ligands placed anew and hops of anions. Only forms in which every ligand is whole and bonded to the reacting atom, and no other metal atom has moved by over 1.6 Å, were counted. Those counts include a deeper search, from new starts and with more moves of anions, for the surface with 2 CO on its Ba atom and the surface without its Ba atom and 2 F. The vacancy was also searched without the limit on moves, which gained 0.1 eV at most. Molecules' shapes and spins were searched with the learned potential OrbMol-v2. DFT relaxed the lowest one or few of each, and its own lowest is given. A lower form may exist.", "crystal": "The bulk crystal is BaF₂ in the space group Fm-3m, relaxed in r²SCAN+rVV10, with a 6×6×6 mesh of k-points."}, "known_errors": ["This sort of step hasn't been checked against measurements on surfaces.", "A search with twice the effort and another seed led DFT to a form of one of the changed surfaces over 0.1 eV lower in 11 of 46 repeated cases (by up to 1.33 eV). Those repeats were made without any deeper search. On halides, slabs with 1.5 to 2.1 times the atoms changed 12 cases' energies by 0.076 eV on average (2.1% of their mean size), and by at most 0.22. VASP, on the same structures and where it found the same total moments, changed 26 cases' energies by 0.035 eV on average (1.3% of their mean size), and by at most 0.18. A finer k-mesh changed 24 cases' energies by 0.007 eV on average (0.2% of their mean size), and by at most 0.08.", "With two or more ligands on the atom, one search alone can miss a far lower form. ", "Molecules and crystals passed our check of the changes between like cases, against measured or tabulated enthalpies, which include the vibrations that these energies lack. r²SCAN+rVV10's mean errors, with their shares of the enthalpies' mean size, were 0.17 eV (5%) for 19 sublimations of halides, 0.10 eV (9%) for 13 gaseous dimers and adducts, 0.31 eV (33%) for 9 gas reactions that each exchange two to four F for Cl (half of it from InF₃ alone) and 0.33 eV (35%) for 4 reactions that form gaseous acetylacetonates. In the first two groups its values mostly lie above the enthalpies. On r²SCAN+rVV10's structures the four shares were 4, 8, 50 and 52% in HSE06-D3(BJ); 11, 10, 39 and 46% in rev-vdW-DF2; 43, 42, 41 and 53% in RPBE; 4, 5, 35 and 24% in ωB97M-V.", "Energies are electronic ones, extrapolated to no smearing, with no zero-point, thermal or entropy terms and no spin–orbit coupling. They hold for this slab and coverage, and the slab's size wasn't varied for this case.", "These are differences between minima. No barrier was calculated, nor any decomposition of the ligands, and each gas is the one written molecule, though some would condense or form larger ones."], "values": [{"quantity": "energy to take up the last ligand", "definition": "[the surface with 1 CO on its Ba atom] + CO → [the surface with 2 CO on its Ba atom]", "eV": {"r²SCAN+rVV10": -0.18, "HSE06-D3(BJ)": -0.13, "rev-vdW-DF2": -0.1, "RPBE": 0.25, "ωB97M-V": -0.15}, "agreement": "The 4 methods with dispersion agree on the sign, and span 0.08 eV, or 44% of r²SCAN+rVV10's value. RPBE, without dispersion, has the opposite sign to r²SCAN+rVV10."}, {"quantity": "energy for the atom to leave with its ligands", "definition": "[the surface with 2 CO on its Ba atom] → [the surface without its Ba atom and 2 F] + BaF₂(CO)₂", "eV": {"r²SCAN+rVV10": 5.84, "HSE06-D3(BJ)": 5.77, "rev-vdW-DF2": 5.31, "RPBE": 3.81, "ωB97M-V": 6.09}, "agreement": "The 4 methods with dispersion agree on the sign, and span 0.78 eV, or 13% of r²SCAN+rVV10's value. RPBE, without dispersion, has the same sign as r²SCAN+rVV10."}, {"quantity": "energy for the atom to leave as its plain halide", "definition": "[the starting surface] → [the surface without its Ba atom and 2 F] + BaF₂", "eV": {"r²SCAN+rVV10": 5.99, "HSE06-D3(BJ)": 5.87, "rev-vdW-DF2": 5.5, "RPBE": 4.29, "ωB97M-V": 6.19}, "agreement": "The 4 methods with dispersion agree on the sign, and span 0.69 eV, or 12% of r²SCAN+rVV10's value. RPBE, without dispersion, has the same sign as r²SCAN+rVV10."}, {"quantity": "energy of the whole removal from this site", "definition": "[the starting surface] + 2 CO → [the surface without its Ba atom and 2 F] + BaF₂(CO)₂", "eV": {"r²SCAN+rVV10": 5.47, "HSE06-D3(BJ)": 5.44, "rev-vdW-DF2": 5.05, "RPBE": 4.06, "ωB97M-V": 5.76}, "agreement": "The 4 methods with dispersion agree on the sign, and span 0.71 eV, or 13% of r²SCAN+rVV10's value. RPBE, without dispersion, has the same sign as r²SCAN+rVV10."}, {"quantity": "energy of the whole removal from the bulk crystal", "definition": "[one Ba atom's share of the bulk crystal] + 2 CO → BaF₂(CO)₂", "eV": {"r²SCAN+rVV10": 3.53, "HSE06-D3(BJ)": 3.59, "rev-vdW-DF2": 3.23, "RPBE": 2.55, "ωB97M-V": 3.72}, "agreement": "The 4 methods with dispersion agree on the sign, and span 0.49 eV, or 14% of r²SCAN+rVV10's value. RPBE, without dispersion, has the same sign as r²SCAN+rVV10."}], "notes": ["In the search for the surface with 2 CO on its Ba atom, the learned potential met a form 0.12 eV below its own lowest, in which a ligand was no longer bonded to the reacting atom, and which DFT didn't calculate. That form was passed over, so the state may be metastable."], "states": {"about": "All of these are r²SCAN+rVV10's, unless a key names another method. An atom's number is its place in the cell, and a bonded neighbour is any atom within about 1.3 times the sum of the covalent radii. A slab's gap and edges are those of the whole thin slab at its k-points, surface states and underside included, so they aren't the material's own. Where a molecule has no bound empty level, its LUMO is a state of its box. The dipole is the whole cell's, and is positive where its positive end is on top. Numbers differ from state to state. Positions are those of the reacting atom, its ligands and their bonded neighbours, or of the atoms around a vacancy, with the vacuum along +z.", "each": [{"state": "the starting surface", "formula": "Ba₂₇F₅₄", "bonded_neighbours_Å": {"Ba26": "F46 2.64, F64 2.64, F66 2.64, F72 2.64, F37 2.67, F51 2.67, F59 2.68"}, "bonds_that_tie_it_to_the_surface_Å": {"Ba26": [2.64, 2.64, 2.64, 2.64, 2.67, 2.67, 2.68]}, "bader_charges_e": {"Ba26": 1.72}, "gap_eV": {"r²SCAN+rVV10": 6.94, "HSE06-D3(BJ)": 7.97}, "band_edges_from_the_vacuum_eV": {"r²SCAN+rVV10": {"highest_filled": -7.68, "lowest_empty": -0.74}, "HSE06-D3(BJ)": {"highest_filled": -8.71, "lowest_empty": -0.74}}, "dipole_e_Å": 0.0, "positions_Å": "Ba26 4.36 7.55 13.90; F37 2.18 8.80 12.99; F46 4.36 7.55 11.26; F51 6.54 8.80 12.99; F59 4.36 5.03 12.99; F64 4.36 10.06 14.69; F66 2.18 6.29 14.70; F72 6.53 6.29 14.69"}, {"state": "the surface with 1 CO on its Ba atom", "formula": "Ba₂₇COF₅₄", "other_starts_relaxed_by_dft_lie_higher_by_eV": [0.0], "bonded_neighbours_Å": {"Ba26": "F66 2.64, F72 2.64, F46 2.65, F59 2.67, F64 2.68, F37 2.68, F51 2.68, C82 3.26"}, "bonds_that_tie_it_to_the_surface_Å": {"Ba26": [2.64, 2.64, 2.65, 2.67, 2.68, 2.68, 2.68]}, "ligands'_bonds_to_metal_atoms_Å": ["CO: C82–Ba26 3.26"], "rise_from_its_starting_place_Å": 0.01, "bader_charges_e": {"Ba26": 1.71, "C82": 1.2, "sum over the ligands": 0.0}, "gap_eV": {"r²SCAN+rVV10": 5.82, "HSE06-D3(BJ)": 7.4}, "dipole_e_Å": 0.01}, {"state": "the surface with 2 CO on its Ba atom", "formula": "Ba₂₇C₂O₂F₅₄", "other_starts_relaxed_by_dft_lie_higher_by_eV": [1.44, 1.47, 1.47, 1.55], "bonded_neighbours_Å": {"Ba26": "F64 2.65, F72 2.66, F46 2.67, F51 2.67, F66 2.67, F37 2.68, F59 2.69, C82 3.31, C84 3.39"}, "bonds_that_tie_it_to_the_surface_Å": {"Ba26": [2.65, 2.66, 2.67, 2.67, 2.67, 2.68, 2.69]}, "ligands'_bonds_to_metal_atoms_Å": ["CO: C82–Ba26 3.31", "CO: C84–Ba26 3.39"], "rise_from_its_starting_place_Å": 0.05, "bader_charges_e": {"Ba26": 1.71, "C82": 1.21, "C84": 1.21, "sum over the ligands": -0.02}, "gap_eV": {"r²SCAN+rVV10": 5.64, "HSE06-D3(BJ)": 7.2}, "band_edges_from_the_vacuum_eV": {"r²SCAN+rVV10": {"highest_filled": -7.61, "lowest_empty": -1.97}, "HSE06-D3(BJ)": {"highest_filled": -8.63, "lowest_empty": -1.43}}, "dipole_e_Å": 0.04, "positions_Å": "Ba26 4.36 7.56 13.94; F37 2.18 8.79 13.01; F46 4.36 7.55 11.28; F51 6.54 8.80 13.01; F59 4.36 5.04 13.00; F64 4.35 10.11 14.66; F66 2.15 6.26 14.70; F72 6.56 6.26 14.70; C82 2.53 8.12 16.64; O83 1.49 8.26 17.05; C84 6.34 8.14 16.63; O85 7.37 8.10 17.09"}, {"state": "CO", "formula": "CO", "bader_charges_e": {"C1": 1.21}}, {"state": "the surface without its Ba atom and 2 F", "formula": "Ba₂₆F₅₂", "other_starts_relaxed_by_dft_lie_higher_by_eV": [0.3, 0.53], "bonded_neighbours_Å": {"F36": "Ba22 2.51, Ba24 2.61, Ba5 2.62", "F50": "Ba20 2.52, Ba26 2.61, Ba12 2.62", "F58": "Ba25 2.57, Ba19 2.57, Ba16 2.67", "F45": "Ba16 2.54, Ba5 2.54, Ba12 2.54", "F62": "Ba24 2.49, Ba26 2.49", "Ba22": "F36 2.51, F52 2.56, F28 2.57, F65 2.59, F43 2.64, F67 2.64", "Ba20": "F50 2.52, F52 2.55, F51 2.57, F64 2.59, F69 2.64, F67 2.64", "Ba25": "F56 2.52, F61 2.56, F58 2.57, F63 2.59, F66 2.63, F43 2.64"}, "gap_eV": {"r²SCAN+rVV10": 5.94, "HSE06-D3(BJ)": 6.9}, "dipole_e_Å": 0.22, "positions_Å": "Ba20 8.79 7.68 13.81; Ba22 13.00 7.68 13.81; Ba25 15.29 3.61 13.82; F36 15.06 8.87 12.99; F45 17.43 7.53 10.93; F50 6.73 8.87 12.99; F58 17.43 4.80 13.03; F62 17.43 10.73 15.13"}, {"state": "BaF₂(CO)₂", "formula": "BaC₂O₂F₂", "bonded_neighbours_Å": {"Ba1": "F3 2.21, F2 2.28, C6 3.14, C4 3.14"}, "bader_charges_e": {"Ba1": 1.63, "F2": -0.79, "F3": -0.81, "C4": 1.17, "C6": 1.17}, "homo_lumo_gap_eV": {"r²SCAN+rVV10": 4.88, "HSE06-D3(BJ)": 6.36}, "positions_Å": "Ba1 9.57 9.07 9.74; F2 7.55 9.35 8.72; F3 9.85 10.14 11.66; C4 7.25 6.96 9.71; O5 6.20 6.64 9.46; C6 9.06 10.89 7.24; O7 8.37 11.37 6.48"}, {"state": "BaF₂", "formula": "BaF₂", "bonded_neighbours_Å": {"Ba1": "F3 2.21, F2 2.21"}, "bader_charges_e": {"Ba1": 1.63, "F3": -0.81}}]}, "run_times": ["r²SCAN+rVV10 relaxation in our DFT code, with the learned potential PET-MAD choosing the steps, 14 runs (78 to 85 atoms): 27 to 155 s each on 16 vCPUs (AMD EPYC, Intel Xeon).", "r²SCAN+rVV10 single point in our DFT code, with a search for lower electronic states, 14 runs (78 to 85 atoms): 38 to 130 s each on 16 vCPUs (AMD EPYC, Intel Xeon).", "search for low forms with the learned potential PET-MAD and D3(BJ), 7 runs (78 to 85 atoms): 716 to 2,045 s each on 16 vCPUs (AMD EPYC, Intel Xeon).", "search for low forms with the learned potential PET-MAD and D3(BJ) (81 atoms): 1,353 s on 32 vCPUs (AMD EPYC).", "rev-vdW-DF2 single point in our DFT code, with a search for lower electronic states, 5 runs (78 to 85 atoms): 28 to 196 s each on 16 vCPUs (AMD EPYC, Intel Xeon).", "RPBE single point in our DFT code, with a search for lower electronic states, 5 runs (78 to 85 atoms): 19 to 56 s each on 16 vCPUs (AMD EPYC, Intel Xeon, Intel Xeon 6975P-C).", "HSE06-D3(BJ) single point in our DFT code, with a search for lower electronic states, 2 runs (78 to 81 atoms): 11 to 14 s each on one H200.", "ωB97M-V single point in our DFT code, with a search for lower electronic states, 3 runs (78 to 81 atoms): 24 to 29 s each on one H200.", "HSE06-D3(BJ) single point in our DFT code, with a search for lower electronic states, 3 runs (78 to 85 atoms): 15 to 16 s each on one H100.", "ωB97M-V single point in our DFT code, with a search for lower electronic states, 2 runs (83 to 85 atoms): 27 to 28 s each on one H100.", "search for a molecule's low forms with the learned potential OrbMol-v2, 3 runs (3 to 7 atoms): 7 to 27 s each on 8 vCPUs (AMD EPYC, Intel Xeon).", "r²SCAN+rVV10 relaxation of a molecule in our DFT code, with the learned potential OrbMol-v2 choosing the steps, 3 runs (2 to 7 atoms): 11 to 33 s each on 16 vCPUs (AMD EPYC).", "r²SCAN+rVV10 single point of a molecule in our DFT code, with a search for lower electronic states, 3 runs (2 to 7 atoms): 32 to 70 s each on 8 vCPUs (AMD EPYC, AMD EPYC 9755).", "rev-vdW-DF2 single point of a molecule in our DFT code, with a search for lower electronic states, 3 runs (2 to 7 atoms): 18 to 54 s each on 8 vCPUs (AMD EPYC, AMD EPYC 9755).", "RPBE single point of a molecule in our DFT code, with a search for lower electronic states, 3 runs (2 to 7 atoms): 9 to 31 s each on 8 vCPUs (AMD EPYC, AMD EPYC 9755).", "HSE06-D3(BJ) single point of a molecule in our DFT code, with a search for lower electronic states, 2 runs (2 to 3 atoms): 18 to 23 s each on 8 vCPUs (AMD EPYC).", "ωB97M-V single point of a molecule in our DFT code, with a search for lower electronic states, 2 runs (2 to 3 atoms): 58 to 92 s each on 8 vCPUs (AMD EPYC).", "HSE06-D3(BJ) single point of a molecule in our DFT code, with a search for lower electronic states (7 atoms): 10 s on one H100.", "ωB97M-V single point of a molecule in our DFT code, with a search for lower electronic states (7 atoms): 17 s on one H100.", "r²SCAN+rVV10 single point of the bulk crystal in our DFT code, with a search for lower electronic states (3 atoms): 4 s on 16 vCPUs (AMD EPYC).", "rev-vdW-DF2 single point of the bulk crystal in our DFT code, with a search for lower electronic states (3 atoms): 3 s on 16 vCPUs (AMD EPYC).", "RPBE single point of the bulk crystal in our DFT code, with a search for lower electronic states (3 atoms): 4 s on 16 vCPUs (AMD EPYC).", "HSE06-D3(BJ) single point of the bulk crystal in our DFT code, with a search for lower electronic states (3 atoms): 32 s on 16 vCPUs (AMD EPYC).", "ωB97M-V single point of the bulk crystal in our DFT code, with a search for lower electronic states (3 atoms): 19 s on one H200."]}